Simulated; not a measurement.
{"formula": "Rb3H6TeO6Cl3", "space_group": "R-3c", "property": "surface energy and band edges", "of": {"face": "(1 1 -2 0)", "termination": "Cl, with 2 Rb at 0.12 Å beneath it as cut"}, "method": {"name": "r²SCAN on a slab, with HSE06 for the band edges that are marked so", "program": "dft", "known_error": "In our tests on ten faces, ionisation energies were on average 0.4 eV off in HSE06 and 0.8 in r²SCAN, and up to 1.1 and 1.7 too low (MgO), and seven faces' affinities 0.3 and 0.4 eV off on average, and up to 0.9 and 1.2; the surface energy is untested."}, "notes": ["The band edges are the crystal's own, and leave out the face's states in the gap.", "The cut breaks 11.3 Rb–Cl (3.20 to 3.87 Å) and 4.5 Rb–O (3.01 Å) bonds per nm², besides 4.5 Rb–O (3.54 Å) contacts, for the two new faces together.", "The slab is bare and stoichiometric. A learned potential (PET-OMat) chose its cut and starting positions, from which r²SCAN relaxed it, with its middle held. A reconstruction may have been missed.", "The values leave out spin–orbit coupling.", "The remaining notes are on the crystal's structure and ground state.", "The gap in r²SCAN is typically 20 to 30% too narrow, by our tests."], "structure": {"cell": {"a": 14.614, "c": 10.533}, "sites": [["Rb", "18e", 0.4539, 0, 0.25], ["H", "36f", 0.0599, 0.1459, 0.3469], ["Te", "6b", 0, 0, 0], ["Cl", "18e", 0.2349, 0, 0.25], ["O", "36f", 0.022, 0.1197, 0.8995]], "relaxed_in": "r²SCAN", "starting_structure": "a calculated one from the Materials Project", "slab": {"atoms": 114, "thickness_A": 21.9, "surface_cell": {"a": 9.14, "b": 10.98, "gamma": 117.6}}}, "values": {"surface_energy_J_per_m2": 0.22, "ionisation_energy_eV": 6.44, "electron_affinity_eV": 2.11, "ionisation_energy_hse06_eV": 7.06, "electron_affinity_hse06_eV": 1.81, "gap_at_face_eV": 4.1, "filled_surface_states_above_valence_top_eV": 0.23, "tensile_surface_stress_averaged_over_directions_N_per_m": 0.3, "outer_atoms_move_out_from_slab_middle_A": {"Cl": -0.04}}, "ground_state": {"method": "r²SCAN", "program": "dft", "energy_above_hull_meV_per_atom": 0, "magnetic_order": "none"}, "run_times": {"this_property": ["The learned potential PET-OMat, first guess at the structure, which DFT may not use (38 atoms): 18 s on 4 vCPUs (AMD EPYC).", "The learned potential PET-OMat, screening and relaxations of candidate slabs, 5 runs: from 3.7 min (at most 128 atoms, 1 face) to 16 min (at most 200 atoms, 6 faces) on 16 vCPUs (AMD EPYC), summing to 39 min.", "r²SCAN relaxation in a fixed cell, 5 runs (4 k-points, cell with vacuum): from 39 s (76 atoms, 7 steps) to 4.5 min (114 atoms, 23 steps) on 16 vCPUs (AMD EPYC), summing to 9.5 min.", "r²SCAN single point, 9 runs (cell with vacuum): from 19 s (76 atoms, 6 k-points) to 76 s (152 atoms, 4 k-points) on 16 vCPUs (AMD EPYC), summing to 6.9 min.", "r²SCAN single point, 3 runs (38 atoms): from 18 s (3×3×3 k-mesh) to 24 s (20 k-points) on 4 vCPUs (AMD EPYC), summing to 66 s.", "r²SCAN single point with band energies, 2 runs (bands at 14 k-points, cell with vacuum): 64 s (114 atoms, 6 k-points) and 2.3 min (152 atoms, 4 k-points) on 16 vCPUs (AMD EPYC).", "r²SCAN single point with band energies, 2 runs (38 atoms, bands at 1 k-point): 17 s (2×2×2 k-mesh) and 24 s (3×3×3 k-mesh) on 4 vCPUs (AMD EPYC).", "HSE06 single point (38 atoms, 2×2×2 k-mesh): 15 s on 16 vCPUs (AMD EPYC).", "HSE06 single point, 2 runs (4 k-points, cell with vacuum): 84 s (76 atoms) and 4.1 min (114 atoms) on 16 vCPUs (AMD EPYC).", "Together these used 17 vCPU-hours.", "These runs were for 3 cuts of its faces together."]}}